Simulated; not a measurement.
{"formula": "SrAu5", "space_group": "R32", "property": "Mössbauer parameters", "of": {"nucleus": "197Au"}, "method": {"name": "r²SCAN", "program": "dft", "known_error": "Those of linear gold(I) were 11 to 38% too small, and those of square-planar gold(III) up to 1.9 mm/s off, most of all where the measured one is near zero."}, "notes": ["Spin–orbit coupling is left out, which can move the gradients at and beside Au. In our tests it moved some heavy elements' by next to nothing, and Bi's in Bi₂Se₃ by over half.", "The line was fitted to shifts from −1.47 to +2.45 mm/s, so one outside that range may be further off."], "caution": "The crystal's structure or ground state is in some doubt; see the notes after the results.", "values": {"sites": {"Au1": {"isomer_shift_mm_per_s": null, "quadrupole_splitting_mm_per_s": -0.58, "Vzz_1e21_V_per_m2": -5.44, "asymmetry": 0, "Vzz_axis": "along c"}, "Au2": {"isomer_shift_mm_per_s": null, "quadrupole_splitting_mm_per_s": 2.27, "Vzz_1e21_V_per_m2": 21.4, "asymmetry": 0.03, "Vzz_axis": "at 69° to its shortest bond (to Au)"}}}, "structure": {"cell": {"a": 6.278, "c": 11.672}, "sites": [["Sr", "3a", 0, 0, 0], ["Au", "6c", 0, 0, 0.2936], ["Au", "9e", 0.7434, 0, 0.5]], "relaxed_in": "r²SCAN", "starting_structure": "a guess, made by putting other elements into another crystal's structure, and relaxing or resizing it with learned potentials"}, "ground_state": {"method": "r²SCAN", "program": "dft", "energy_above_hull_meV_per_atom": 175, "magnetic_order": "none"}, "notes_on_the_results": {"notes": ["The parameters are for atoms at rest. Velocities are for the γ ray of 77.3 keV. The splitting has the sign of eQVzz, for the ground level's tabulated quadrupole moment Q of +547 mb (Stone, IAEA, INDC(NDS)-0833, 2021). A site's number counts its element's sites in the structure's order.", "At Au1 the isomer shift comes out as +1.56 mm/s.", "At Au2 the isomer shift comes out as +2.93 mm/s.", "By Löwdin's projections in the DFT code, Au1's d orbitals hold 9.76 electrons, and dxy + dx²−y² − (dxz + dyz)/2 − dz² is +0.02, with z along the axis of Vzz; Au2's d orbitals hold 9.75 electrons, and dxy + dx²−y² − (dxz + dyz)/2 − dz² is 0.00, with z along the axis of Vzz. These counts move charge from anions to cations, so they compare only between sites with like neighbours, and to about 0.03 electron. A positive imbalance makes Vzz more positive, but uneven p orbitals, which aren't counted, often outweigh it.", "The isomer shift is against a source in Pt, from the density at the nucleus by a straight line that is fitted to the measured shifts of 12 sites. It misses those by nearly a fifth of their range, so the shift isn't given as a value.", "The remaining notes are on the crystal's structure and ground state.", "The crystal's relaxation moved far from the starting structure.", "The crystal lies 175 meV per atom above another structure of this formula, a measured one (COD 1510572) in space group P6/mmm."]}, "run_times": {"this_property": ["r²SCAN single point with electric field gradients (6 atoms, 4,000 k-points): 2.5 min on 4 vCPUs (Intel Xeon).", "r²SCAN single point with electric field gradients on a coarser k-mesh as a check (6 atoms, 1,400 k-points): 56 s on 4 vCPUs (Intel Xeon).", "r²SCAN single point (6 atoms, 9×9×9 k-mesh): 30 s on 4 vCPUs (Intel Xeon).", "Together these used 16 vCPU-minutes."]}}